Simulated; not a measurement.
{"series": "Decomposition of Zr(L)3 in the gas", "what_changes": "the ligand L", "about": "These values are gathered from the members' own records, and the series may have further members that aren't given here. A pair of members is compared in the methods that have both. The methods disagree on it if two put it in opposite orders, each by more than any stated margin, and it's otherwise too close to tell if one is within that margin. Signs are counted likewise. A percentage is null where the mean size is within the margin. Agreement between methods doesn't show that they're right.", "quantities": [{"quantity": "log10 of the forward rate per second of the first step of decomposition, or of a ceiling on it, at 300 °C", "methods_and_checks": ["Single points in Gaussian bases in the DFT code, on PBE0-D3(BJ) structures, for the single steps that a search with the learned potential OrbMol-v2 found likeliest. Saddles have transition-state theory's rates, and bonds that break without one a ceiling, from rejoining at every collision. The rates are for 10 Pa of the vapour in 100 Pa of N2, and are forward ones alone, so less is lost where the products rejoin. Surfaces, chains and routes of several steps aren't counted, and can be far faster. Against 5 measured rates of silanes' and aluminium alkyls' eliminations at high pressure, the rates were off by a mean factor of 18.1 in ωB97M-V, 19.8 in PBE0-D3(BJ) and 86.0 in r²SCAN-D4. As free-energy barriers, in ωB97M-V, 8 differences between them of over 0.2 eV (0.68 on average) were 29% off, and 100% had the right sign. So ωB97M-V missed our pass mark (tenfold, with differences under 50% off and 85% right in sign). No transition metal's rate was checked, nor the slowing at low pressure."], "members": [{"member": "ZrBr3", "note": "In ωB97M-V at 300 °C the fastest is ZrBr3 → ZrBr2 + Br, which has only a ceiling. It's for single molecules, with no oligomer counted. Its own record has doubts.", "ωB97M-V": -25.3, "PBE0-D3(BJ)": -25.8, "r²SCAN-D4": -26.4, "ωB97M(2)": -26.2, "CCSD(T)": -26.4}, {"member": "ZrCl3", "note": "In ωB97M-V at 300 °C the fastest is ZrCl3 → ZrCl2 + Cl, which has only a ceiling. It's for single molecules, with no oligomer counted. Its own record has doubts.", "ωB97M-V": -32.4, "PBE0-D3(BJ)": -31.9, "r²SCAN-D4": -32.4, "ωB97M(2)": -32.2, "CCSD(T)": -32.1}, {"member": "ZrF3", "note": "In ωB97M-V at 300 °C the fastest is ZrF3 → ZrF2 + F, which has only a ceiling. It's for single molecules, with no oligomer counted. Its own record has doubts.", "ωB97M-V": -46.7, "PBE0-D3(BJ)": -45.3, "r²SCAN-D4": -46.4, "ωB97M(2)": -46.5, "CCSD(T)": -46.7}, {"member": "ZrI3", "note": "In ωB97M-V at 300 °C the fastest is ZrI3 → ZrI2 + I, which has only a ceiling. It's for single molecules, with no oligomer counted. Its own record has doubts.", "ωB97M-V": -17.7, "PBE0-D3(BJ)": -18.7, "r²SCAN-D4": -18.8, "ωB97M(2)": -19.1, "CCSD(T)": -19.3}], "agreement": {"margin": 0.5, "all methods": {"on_each_member's_sign": {"agree": 4, "disagree": 0}, "on_each_pair's_order": {"agree": 6, "disagree": 0}}, "PBE0-D3(BJ) against ωB97M-V": {"on_each_member's_sign": {"agree": 4, "disagree": 0}, "on_each_pair's_order": {"agree": 6, "disagree": 0}, "mean_difference": 0.1, "mean_absolute_difference_as_percent_of_the_mean_size": 2.8, "mean_absolute_difference_in_changes_between_members_as_percent_of_their_mean_size": 8.7}, "r²SCAN-D4 against ωB97M-V": {"on_each_member's_sign": {"agree": 4, "disagree": 0}, "on_each_pair's_order": {"agree": 6, "disagree": 0}, "mean_difference": -0.475, "mean_absolute_difference_as_percent_of_the_mean_size": 2.0, "mean_absolute_difference_in_changes_between_members_as_percent_of_their_mean_size": 5.6}, "ωB97M(2) against ωB97M-V": {"on_each_member's_sign": {"agree": 4, "disagree": 0}, "on_each_pair's_order": {"agree": 6, "disagree": 0}, "mean_difference": -0.475, "mean_absolute_difference_as_percent_of_the_mean_size": 2.2, "mean_absolute_difference_in_changes_between_members_as_percent_of_their_mean_size": 6.3}, "CCSD(T) against ωB97M-V": {"on_each_member's_sign": {"agree": 4, "disagree": 0}, "on_each_pair's_order": {"agree": 6, "disagree": 0}, "mean_difference": -0.6, "mean_absolute_difference_as_percent_of_the_mean_size": 2.5, "mean_absolute_difference_in_changes_between_members_as_percent_of_their_mean_size": 7.2}}}]}